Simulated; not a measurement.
{"formula": "Sc6Sb2P", "space_group": "P-62m", "property": "relaxed structure and formation energy", "method": {"name": "r²SCAN", "program": "dft", "known_error": "On compounds other than oxides and halides in our tests, it missed measured formation enthalpies by 0.06 eV per atom and volumes by 1.6% on average. Its competing phases and elements may have used any of our builds. Put on one zero, their energies agreed within 0.13 meV per atom in nine of ten, but about one magnetic run in fifty ended in another state."}, "notes": ["A learned potential took the relaxation's first steps, and DFT finished it. No distortion of lower symmetry was looked for, except any that an order of spins or orbitals brings, so the crystal may be unstable against one.", "The values with spin–orbit coupling rest on a further run, with no atom moved and the spins started along c. All the others leave it out.", "The hull is built from a list of measured and predicted phases of these elements, in the same method. Most of those were relaxed by a learned potential and then loosely by DFT, which in a few left the potential's cell as it was.", "In our tests the cohesive energies of 22 transition metals missed by 0.4 eV per atom on average, and a compound carries its elements' errors in proportion.", "The states at the Fermi level are averaged over about 0.1 eV.", "A label such as Sc1 counts that element's sites, in the structure's order.", "The formation energy is relative to hcp Sc (ferromagnetic in r²SCAN, unlike the real metal; the moments lower that metal by about 40 meV per Sc atom), rhombohedral Sb and black P (measured enthalpies usually start from red P or else from white P, which lies higher).", "Our list of phases has no other structure of this formula, so none was compared."], "caution": "Some of these results are doubtful; see the notes after them.", "structure": {"cell": {"a": 7.556, "c": 3.918}, "sites": [["Sc", "3f", 0.2415, 0, 0], ["Sc", "3g", 0.606, 0, 0.5], ["Sb", "2c", "1/3", "2/3", 0], ["P", "1b", 0, 0, 0.5]], "relaxed_in": "r²SCAN", "before_relaxation": {"source": "a calculated one from the Alexandria database", "space_group": "P-62m", "cell": {"a": 7.589, "c": 3.904}, "sites": [["Sc", "3f", 0.2404, 0, 0], ["Sc", "3g", 0.6076, 0, 0.5], ["Sb", "2c", "1/3", "2/3", 0], ["P", "1b", 0, 0, 0.5]]}}, "values": {"formation_energy_eV_per_atom": -0.976, "energy_above_hull_meV_per_atom": 27, "cohesive_energy_eV_per_atom": 4.6, "band_gap_eV": 0.0, "states_at_fermi_level_per_eV_per_atom": 0.71, "unenhanced_sommerfeld_coefficient_mJ_per_K2_per_mol_of_atoms": 1.67, "density_g_per_cm3": 4.66, "volume_Å3_per_atom": 21.53, "magnetic_order": "ferromagnetic", "kind_of_order_is_decided_in_this_method": false, "net_moment_μB_per_formula_unit": 2.05, "formation_energy_with_spin_orbit_eV_per_atom": -0.976, "band_gap_with_spin_orbit_eV": 0.0, "states_at_fermi_level_with_spin_orbit_per_eV_per_atom": 0.71, "dimensions_of_bonding": 3, "is_polar": false, "nearest_neighbours_Å": {"Sc–P": 2.68, "Sc–Sb": 2.93}, "neighbours": {"Sc1": "2 P at 2.68 Å, 2 Sb at 2.93 Å and 8 Sc (2 at 3.16, 4 at 3.26 and 2 at 3.38 Å)", "Sc2": "1 P at 2.98 Å, 4 Sb at 3.04 Å and 6 Sc (4 at 3.26 and 2 at 3.38 Å)", "Sb": "9 Sc (3 at 2.93 and 6 at 3.04 Å)", "P": "9 Sc (6 at 2.68 and 3 at 2.98 Å) [PSc₉ tricapped trigonal prism]"}, "shortest_distances_of_other_pairs_Å": {"Sb–Sb": 3.92}, "lowest_mixture_of_other_formulas": [{"formula": "Sc5Sb2P", "space_group": "Pnma", "share_of_atoms": 0.889, "formation_energy_eV_per_atom": -1.129, "structure_is_by_analogy": true}, {"formula": "Sc", "share_of_atoms": 0.111}], "energy_above_that_mixture_meV_per_atom": 27}, "notes_on_the_results": {"notes": ["The magnetic order is undecided, since the lowest states are too close to rank with confidence. DFT often gives a metal weak moments that the real one lacks, so this one's may not be real.", "In its magnetic order, a distortion shifts atoms by up to 0.02 Å, which is averaged out in the structure that is given."]}, "run_times": {"relaxation_and_ground_state": ["The learned potential PET-MAD, first guess at the structure, which DFT may not use (9 atoms): 10 s on 4 vCPUs (AMD EPYC).", "r²SCAN single point, 12 runs (9 atoms): from 11 s (270 k-points, light settings) to 1.7 min (270 k-points, spin-polarised, light settings) on 4 vCPUs (AMD EPYC), summing to 10 min.", "r²SCAN single point, 5 runs (spin-polarised): from 25 s (18 atoms, 135 k-points, light settings) to 77 s (18 atoms, 312 k-points) on 16 vCPUs (AMD EPYC), summing to 3.1 min.", "r²SCAN relaxation, 5 runs (spin-polarised): from 21 s (9 atoms, 250 k-points, 5 steps) to 61 s (18 atoms, 120 k-points, 5 steps) on 16 vCPUs (AMD EPYC), summing to 3.5 min.", "r²SCAN single point with band energies (9 atoms, 624 k-points, bands at 202 k-points, spin-polarised): 56 s on 16 vCPUs (AMD EPYC).", "r²SCAN single point with density of states (9 atoms, 128 k-points, 1,024-point k-mesh for the density of states, spin-polarised): 25 s on 16 vCPUs (AMD EPYC).", "r²SCAN+SOC single point with density of states (9 atoms, 128 k-points, 1,024-point k-mesh for the density of states): 88 s on 16 vCPUs (AMD EPYC).", "Together these used 3.2 vCPU-hours."]}}